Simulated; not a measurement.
{"formula": "CoCO3", "space_group": "R-3c", "property": "an error bar on a formation energy", "method": {"name": "BEEF-vdW's ensemble, starting from the crystal as relaxed in r²SCAN+U (U = 2.3 eV on Co)", "program": "VASP 6.6.1", "settings": {"compare": "elements"}, "run_in": "BEEF-vdW", "as_run": ["Energies in BEEF-vdW, by VASP. Each spread is one standard deviation over its ensemble of functionals, with the structures and densities held.", "The crystal was relaxed again in BEEF-vdW, from its ground state's magnetic order, and its volume grew by 4.4%."], "by_quantity": ["formation energy: BEEF-vdW, with its ensemble's spread"], "in_general": "The crystal, its elements and competing phases are relaxed in BEEF-vdW, which has an ensemble of variants (Wellendorff et al., 2012). All variants are GGAs with the same dispersion, so their spread misses shared errors. Of our 124 nonmagnetic compounds, 65% had a measured enthalpy within one spread. BEEF-vdW's formation enthalpies averaged 0.18 eV per atom too shallow for insulators, 0.12 for carbides, nitrides and borides, and about right for intermetallics. VASP gives the energies, their parts, forces and stresses, and ASE makes the ensemble's members from the parts. Our own scripts step the structures to their minima, take differences between phases, and work out the members' spread and shares."}, "notes": ["Energies in BEEF-vdW, by VASP. Each spread is one standard deviation over its ensemble of functionals, with the structures and densities held.", "It wasn't set against any competing phase.", "BEEF-vdW is run without the Hubbard U that the ground state had on Co, so a partly filled shell's gap may shrink or close.", "All the ensemble's functionals are GGAs, so its spread leaves out what a U or exact exchange would do to d or f electrons with moments. Our 124 test compounds had no moments."], "structure": {"cell": {"a": 4.673, "c": 14.861}, "sites": [["Co", "6b", 0, 0, 0], ["C", "6a", 0, 0, 0.25], ["O", "18e", 0.275, 0, 0.25]], "relaxed_in": "r²SCAN+U (U = 2.3 eV on Co)", "starting_structure": "a measured one from the Crystallography Open Database"}, "values": {"formation_energy_in_BEEF-vdW_in_eV_per_atom": -1.126, "spread_of_the_formation_energy_over_BEEF-vdW's_ensemble_in_eV_per_atom": 0.17}, "notes_on_the_results": {"notes": ["The crystal was relaxed again in BEEF-vdW, from its ground state's magnetic order, and its volume grew by 4.4%.", "Formation energy: −1.126 eV per atom, with a spread of 0.170, from ferromagnetic hcp Co (space group P6_3/mmc), graphite (space group P6_3/mmc) and O₂ molecules."], "on_the_method": {"uncertainty_of_the_calculation": {"formation energy": "0.17 eV per atom"}}}, "run_times": {"this_calculation": ["VASP, BEEF-vdW single point, 2 runs (10 atoms, spin-polarised): 44 s (4×4×4 k-mesh, light settings) and 2.2 min (200 k-points) on 16 vCPUs (AMD EPYC).", "The learned potential PET-OMat, finite-difference Hessian to precondition DFT's relaxation (10 atoms): 10 s on 4 vCPUs (Intel Xeon).", "VASP, BEEF-vdW relaxation (10 atoms, 100 k-points, spin-polarised, 4 steps): 1.9 min on 16 vCPUs (AMD EPYC).", "VASP, BEEF-vdW single point with its error ensemble, 4 runs: from 32 s (4 atoms, 3,872 k-points) to 4.4 min (2 atoms, 1 k-point, spin-polarised) on 16 vCPUs (AMD EPYC), summing to 8.4 min.", "Together these used 3.5 vCPU-hours."]}}